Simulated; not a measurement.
{"formula": "InP3O9", "space_group": "Cc", "property": "Seebeck coefficient against doping and temperature", "of": {"carriers": "electrons"}, "method": {"name": "Boltzmann equation at a constant relaxation time, on r²SCAN's bands with spin–orbit coupling", "program": "The DFT code and BoltzTraP2 26.3.1"}, "notes": ["BoltzTraP2 interpolated the bands from 84 k-points that symmetry leaves distinct, and misses further points near the edges by about 2 meV.", "Each mass is that of one parabolic band with as many electrons and the same conductivity or Seebeck coefficient.", "The values without an axis are for grains of all orientations side by side. In so low a symmetry the axes are the conductivity's principal ones, which are found anew at each doping and temperature.", "While one sign of carrier conducts, the coefficient depends on how the relaxation time changes with energy, and not on its length. The second set of values has scattering in proportion to the density of states, which in doped crystals missed measurements by more, nearly always falling short, and sometimes had the wrong sign.", "The highest power factor is sought among the dopings of 10¹⁷ to 10²¹ per cm³ that give the coefficient the carriers' own sign, and leave the Fermi level within 0.5 eV of the gap.", "Doping only moves the Fermi level in the static crystal's bands, which is crude at 10²¹ per cm³. Phonon drag and polarons are left out, and whether the crystal can be so doped or so heated isn't calculated.", "The remaining notes are on the crystal's structure and ground state.", "The gap in r²SCAN is typically 20 to 30% too narrow, by our tests."], "caution": "Some of these results are doubtful; see the notes after them.", "structure": {"cell": {"a": 13.616, "b": 6.611, "c": 9.703, "beta": 127.56}, "sites": [["In", "4a", 0, 0.2352, 0], ["P", "4a", 0.1447, 0.1045, 0.8289], ["P", "4a", 0.2438, 0.4291, 0.7293], ["P", "4a", 0.355, 0.0835, 0.671], ["O", "4a", 0.0367, 0.1198, 0.831], ["O", "4a", 0.1359, 0.0478, 0.2086], ["O", "4a", 0.1605, 0.4167, 0.0973], ["O", "4a", 0.1685, 0.3211, 0.785], ["O", "4a", 0.2599, 0.2599, 0.6267], ["O", "4a", 0.27, 0.073, 0.0189], ["O", "4a", 0.3661, 0.4944, 0.8902], ["O", "4a", 0.397, 0.0142, 0.3372], ["O", "4a", 0.4523, 0.1621, 0.6598]], "relaxed_in": "r²SCAN", "starting_structure": "a calculated one from the Materials Project"}, "values": {"net_doping_per_cm3": [1e+18, 1e+19, 1e+20, 1e+21], "seebeck_coefficient_microvolt_per_K": {"300 K": [-426, -234, -80, null], "600 K": [-516, -320, -141, null], "900 K": [-570, -373, -186, null]}, "seebeck_coefficient_with_scattering_by_density_of_states_microvolt_per_K": {"300 K": [-376, -188, -52, null], "600 K": [-466, -271, -100, null], "900 K": [-517, -320, -138, null]}, "seebeck_coefficient_by_axis_microvolt_per_K": {"best conducting": {"300 K": [-426, -234, -80, null], "600 K": [-517, -321, -142, null], "900 K": [-571, -374, -187, null]}, "second": {"300 K": [-426, -234, -80, null], "600 K": [-517, -320, -142, null], "900 K": [-570, -373, -186, null]}, "third": {"300 K": [-425, -233, -80, null], "600 K": [-516, -319, -140, null], "900 K": [-568, -371, -184, null]}}, "conductivity_over_relaxation_time_1e18_per_ohm_m_s": {"300 K": [0.047, 0.46, 4.4, null], "600 K": [0.045, 0.45, 4.3, null], "900 K": [0.043, 0.43, 4.1, null]}, "conductivity_over_relaxation_time_by_axis_1e18_per_ohm_m_s": {"best conducting": {"300 K": [0.049, 0.49, 4.7, null], "600 K": [0.047, 0.47, 4.6, null], "900 K": [0.046, 0.45, 4.4, null]}, "second": {"300 K": [0.046, 0.46, 4.4, null], "600 K": [0.044, 0.44, 4.2, null], "900 K": [0.042, 0.42, 4.1, null]}, "third": {"300 K": [0.045, 0.44, 4.2, null], "600 K": [0.043, 0.43, 4.1, null], "900 K": [0.041, 0.41, 3.9, null]}}, "fermi_level_above_the_conduction_band_bottom_eV": {"300 K": [-0.06, 0.0, 0.12, null], "600 K": [-0.18, -0.06, 0.11, null], "900 K": [-0.32, -0.14, 0.08, null]}, "conductivity_mass_in_electron_masses": {"300 K": [0.61, 0.61, 0.63, null], "600 K": [0.63, 0.63, 0.65, null], "900 K": [0.66, 0.66, 0.68, null]}, "seebeck_mass_in_electron_masses": {"300 K": [0.59, 0.59, 0.6, null], "600 K": [0.6, 0.6, 0.6, null], "900 K": [0.6, 0.6, 0.61, null]}, "highest_power_factor_over_relaxation_time_1e10_W_per_m_K2_s": {"300 K": 3.2, "600 K": 8.6, "900 K": 15}, "doping_at_that_power_factor_per_cm3": {"300 K": 4e+19, "600 K": 1e+20, "900 K": 2e+20}, "seebeck_coefficient_at_that_power_factor_microvolt_per_K": {"300 K": -130, "600 K": -136, "900 K": -140}, "gap_of_these_bands_eV": 5.42}, "ground_state": {"method": "r²SCAN", "program": "dft", "energy_above_hull_meV_per_atom": 0, "magnetic_order": "none"}, "notes_on_the_results": {"notes": ["The bands have a gap of 5.42 eV, against a gap of 5.42 eV without spin–orbit coupling.", "Within 0.3 eV of their bottom, the conduction bands have minima at Γ (one valley).", "A null Seebeck coefficient at one doping is where the Fermi level would lie over 0.5 eV beyond the gap, which wasn't calculated."], "on_the_method": {"known_error": "In our only tests with gaps over 1 eV in r²SCAN, on three oxides and TiCoSb, whose gaps reach 2.2 eV, it fell short of all 14 measured coefficients, typically by a third."}}, "run_times": {"this_property": ["r²SCAN+SOC single point with band energies, 3 runs (26 atoms, 36 k-points): from 34 s (bands at 5 k-points) to 96 s (bands at 70 k-points) on 16 vCPUs (AMD EPYC), summing to 3.1 min.", "BoltzTraP2, band interpolation and Boltzmann transport (26 atoms, 32 bands, 84 irreducible k-points): 12 s on 4 vCPUs (AMD EPYC).", "BoltzTraP2, band interpolation and search for valleys (26 atoms, 32 bands, 84 irreducible k-points): 5 s on 4 vCPUs (AMD EPYC).", "Together these used 51 vCPU-minutes."]}}